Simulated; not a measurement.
{"formula": "LiGd3SiS7", "space_group": "P6_3", "property": "refractive index and optical absorption", "method": {"name": "r²SCAN by independent particles, moved to HSE06's gap, without excitons, local fields, phonons or spin–orbit coupling", "program": "dft", "known_error": "We have no test on magnets, and in our tests on 54 other crystals with direct gaps over 1.2 eV, it missed the refractive index measured below the gap by 3% on average."}, "notes": ["In a magnet one shift for all transitions is crude, and those within an ion's own shell, which colour many such crystals, are missing. r²SCAN misplaces the f levels of Gd, so the transitions from or to them are unreliable.", "The onsets share the error of HSE06's gap. In our tests on 150 semiconductors to which it gave 1 to 4 eV, HSE06 missed the measured gap by 0.3 eV on average, and was up to about 1 eV too narrow in ionic ones.", "Coordinates of k are in the reciprocal axes of the conventional cell.", "The remaining notes are on the crystal's structure and ground state.", "The gap in r²SCAN is typically 20 to 30% too narrow, by our tests.", "r²SCAN can choose the wrong magnetic order, or give one to a crystal that really has none."], "caution": "The crystal's structure or ground state is in some doubt; see the notes after the results.", "values": {"refractive_index_at_long_wavelengths": 2.53, "electronic_permittivity": 6.38, "refractive_index_at_589_nm": 2.67, "refractive_index_at_589_nm_by_polarisation": {"across c": 2.67, "along c": 2.66}, "birefringence_at_long_wavelengths": 0.005, "birefringence_at_589_nm": 0.008, "abbe_number": 13, "onset_of_direct_absorption_at_1_per_μm_eV": 3.18, "onset_above_band_gap_eV": 0.26, "onset_of_direct_absorption_at_10_per_μm_eV": 3.44, "direct_absorption_at_589_nm_per_μm": 0, "efficiency_of_an_ideal_solar_cell_0.5_μm_thick_by_direct_absorption_percent": 2.8}, "structure": {"cell": {"a": 9.949, "c": 5.706}, "sites": [["Li", "2a", 0, 0, 0], ["Gd", "6c", 0.1286, 0.358, 0.2695], ["Si", "2b", "1/3", "2/3", 0.8563], ["S", "2b", "1/3", "2/3", 0.4887], ["S", "6c", 0.0896, 0.2471, 0.7396], ["S", "6c", 0.1083, 0.5854, 1.0024]], "relaxed_in": "r²SCAN", "starting_structure": "a guess, made by putting other elements into another crystal's structure, and relaxing or resizing it with learned potentials"}, "ground_state": {"method": "r²SCAN", "program": "dft", "energy_above_hull_meV_per_atom": 0, "magnetic_order": "ferrimagnetic", "kind_of_order_is_decided_in_this_method": false}, "notes_on_the_results": {"notes": ["Every transition is moved up by 0.59 eV, which makes the least direct gap 3.00 eV, as in HSE06. The band gap in HSE06 is 2.92 eV, and without phonons nothing is absorbed between the two.", "The transition across r²SCAN's least direct gap, at a point near k = (0.4, 0.2, 0), is weak: its Kane energy 2|p|²/m is 0.02 eV, as a mean over polarisations (0.02 across c and 0.00 along c). The first transition at that point whose mean Kane energy is 1 eV or more lies 0.76 eV higher.", "Some polarisation reaches 1 per μm at 3.14 eV, and at 3.27 eV all of them do, a spread of 0.12 eV. By axis, it is first reached at 3.16 eV across c and 3.27 eV along c.", "Up to 10 eV, the mean ε₂, smoothed by 0.1 eV, has a peak of 10 at 6.6 eV.", "Sunlight (AM1.5G) offers 2.3 mA/cm² above the band gap of 2.92 eV, of which a film 500 nm thick on a mirror, with no reflection at its front, absorbs 1.2 by direct transitions. With only the radiative loss of a perfect absorber with that gap, a film's efficiency would be 2.8%.", "The remaining notes are on the crystal's structure and ground state.", "The magnetic order is undecided, since the lowest states are too close to rank with confidence."]}, "run_times": {"this_property": ["HSE06 single point with band energies (24 atoms, 36 k-points, bands at 8 k-points, spin-polarised): 94 s on 32 vCPUs (Intel Xeon).", "r²SCAN single point with independent-particle optics (24 atoms, 112 k-points, 276 bands, k·p interpolation between the k-points, spin-polarised): 4.4 min on 16 vCPUs (Intel Xeon).", "r²SCAN single point with independent-particle optics (24 atoms, 112 k-points, 1 k-point for the optics, 111 empty bands, spin-polarised): 5.8 min on 16 vCPUs (Intel Xeon).", "Together these used 3.6 vCPU-hours."]}}